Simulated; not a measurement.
{"formula": "Ca2Ru2O7", "space_group": "Fd-3m", "property": "thermal expansion", "method": {"name": "the quasi-harmonic approximation to first order (Grüneisen's relation), by finite displacements in r²SCAN", "program": "The DFT code for the forces and stresses, with our own scripts for the phonons and their sums", "known_error": "In our test of r²SCAN on 31 insulators without moments, mostly simple and all bonded in three dimensions, the mean coefficient near 300 K was typically 9% from the measured one, and nine in ten were within 20%."}, "notes": ["The phonons are frozen waves at one special wavevector, in a supercell of 88 atoms, with the crystal pulled and pushed by up to 0.8%.", "The modes and the stiffness are kept as at 0 K, so above 300 K a real crystal's coefficient usually rises further than these do.", "The full quasi-harmonic approximation, which lets the crystal soften as it swells and here, as a simplification, takes each frequency as a straight line in the strain, is no surer than the first order.", "The listed modes are at the volume of 0 K, and their Grüneisen parameters are for pressure from all sides. A single mode's is less sure than a group's, above all at a low frequency.", "Left out are defects, melting and other changes of phase, and any anharmonicity beyond the modes' shift with strain.", "The spins are held in their order of 0 K at every temperature, so the change of volume as that order is lost, as in Invar, is left out too, as is their heat capacity.", "A mean coefficient is over the directions, and at one temperature unless a range is named. The bulk moduli are Reuss's bound. Those at 0 and 300 K are the static lattice's at those temperatures' volumes, so they have only the softening that comes from swelling. The modes are grouped by frequency, and their Grüneisen parameters are weighted by heat capacity. Those, the thermal pressures and any compliances are at the volume of 0 K with zero-point motion, and the mean coefficient is the thermal pressure over three times the modulus there.", "Wavevectors q are in the reciprocal axes of the conventional cell.", "The remaining notes are on the crystal's structure and ground state.", "A real form can lie above another if it is made at high pressure or temperature. DFT can also misrank two forms, as r²SCAN puts rutile above anatase, and hcp Co above bcc.", "r²SCAN can choose the wrong magnetic order, or give one to a crystal that really has none."], "caution": "The crystal's structure or ground state is in some doubt; see the notes after the results.", "structure": {"origin_choice": 2, "cell": {"a": 10.196}, "sites": [["Ca", "16c", 0, 0, 0], ["Ru", "16d", 0.5, 0.5, 0.5], ["O", "8a", 0.125, 0.125, 0.125], ["O", "48f", 0.4311, 0.125, 0.125]], "relaxed_in": "r²SCAN", "starting_structure": "a calculated one from the Materials Project"}, "values": {"mean_linear_expansion_at_300_K_1e-6_per_K": 7.2, "mean_linear_expansion_by_temperature_1e-6_per_K": {"100 K": 3.0, "200 K": 5.7, "300 K": 7.2, "400 K": 8.0, "500 K": 8.5, "700 K": 8.9, "1000 K": 9.1, "1300 K": 9.2}, "mean_linear_expansion_from_300_to_1000_K_1e-6_per_K": 8.6, "fully_quasi_harmonic_expansion_at_300_K_1e-6_per_K": 7.5, "mean_gruneisen_parameter_at_300_K": 1.32, "mean_frequency_by_third_of_the_modes_cm-1": {"lowest": 156, "middle": 323, "highest": 545}, "gruneisen_parameter_by_third_of_the_modes": {"lowest": 1.5, "middle": 1.0, "highest": 1.6}, "part_of_mean_expansion_by_third_of_the_modes_1e-6_per_K": {"lowest": 3.2, "middle": 1.8, "highest": 2.2}, "thermal_pressure_at_300_K_MPa_per_K": 3.6, "zero_point_swelling_percent_of_volume": 0.71, "volume_at_300_K_Å3_per_atom": 12.18, "density_at_300_K_g_per_cm3": 4.89, "static_bulk_modulus_GPa": 168, "bulk_modulus_at_0_K_GPa": 164, "bulk_modulus_at_300_K_GPa": 162, "heat_capacity_at_constant_pressure_at_300_K_J_per_K_mol_atoms": 19.9, "specific_heat_at_300_K_J_per_g_K": 0.554, "electrons_part_of_heat_capacity_J_per_K_mol_atoms": 0.1, "calculated_wavevectors": [{"at": "q = (1/2, 1/2, 0)", "modes_as_cm-1_and_gruneisen_parameter": [[82, 0.6], [94, 1.1], [111, 2.1], [117, 1.7], [124, 1.0], [126, 3.0], [129, 2.9], [136, 2.2], [143, 2.8], [145, 1.8], [152, 2.2], [155, 1.1], [156, 1.6], [169, 2.2], [177, 0.28], [185, 1.14], [188, 0.81], [198, 1.21], [202, 0.73], [206, 0.31], [216, 0.41], [223, 0.94], [229, 0.65], [233, 0.51], [258, 0.51], [259, 1.16], [272, 0.89], [273, 0.79], [275, 0.97], [294, 1.17], [294, 0.88], [306, 1.17], [315, 0.98], [325, 0.95], [328, 1.08], [356, 1.54], [368, 1.05], [375, 0.48], [378, 1.39], [380, 0.86], [386, 1.2], [390, 1.0], [396, 1.1], [407, 0.89], [419, 1.9], [424, 1.38], [426, 1.7], [434, 1.21], [443, 0.94], [446, 0.7], [469, 0.96], [471, 1.88], [480, 1.11], [494, 1.61], [500, 2.14], [502, 1.0], [564, 2.45], [569, 2.31], [580, 2.28], [609, 2.15], [621, 2.09], [626, 2.07], [657, 1.67], [733, 1.45], [754, 1.45], [760, 1.43]]}]}, "ground_state": {"method": "r²SCAN", "program": "dft", "energy_above_hull_meV_per_atom": 9, "magnetic_order": "antiferromagnetic"}, "notes_on_the_results": {"notes": ["As a check, a set that samples the zone more coarsely (one special wavevector, in a supercell of 44 atoms) gives a mean coefficient of 7.2 × 10⁻⁶/K and a mean Grüneisen parameter of 1.32, both at 300 K. Both sets were chosen by the learned potential PET-OMat, which gives 9.6 × 10⁻⁶/K for the mean coefficient at 300 K, on a structure that the potential relaxed and DFT didn't.", "In the coarser set of wavevectors, the Grüneisen parameters of the groups of modes differ by up to 0.01, and their mean frequencies by up to 3%.", "No mode at these wavevectors has a negative Grüneisen parameter.", "In DFT the crystal has no imaginary mode at the wavevectors that were calculated for these numbers, near the volume that zero-point motion gives it. The electrons are smeared by 0.25 eV, which can hide an instability that comes from states near the Fermi level. The crystal is stable throughout the zone in the learned potential PET-OMat, on a structure that the potential relaxed and DFT didn't.", "A separate calculation of its harmonic spectrum, by frozen waves, found no imaginary mode at its own wavevectors.", "The remaining notes are on the crystal's structure and ground state.", "The crystal lies 9 meV per atom above another structure of this formula, one built by analogy with a form of Ca₂Os₂O₇, in space group Ima2.", "In its magnetic order, a distortion shifts atoms by up to 0.05 Å, which is averaged out in the structure that is given.", "Without a U, the gap in r²SCAN of a compound with moments on an open d shell can be several times too narrow.", "The ground state leaves out spin–orbit coupling, which is strong on Ru, and can change or remove the moments, and with them the order and any gap."]}, "run_times": {"this_property": ["The learned potential PET-OMat, relaxation, and quasi-harmonic phonons in supercells (22-atom unit cell): 2.4 min on 4 vCPUs (AMD EPYC).", "r²SCAN single point, 74 runs (spin-polarised): from 46 s (44 atoms, 72 k-points) to 4.5 min (88 atoms, 30 k-points) on 16 vCPUs, summing to 3.1 h.", "Together these used 49 vCPU-hours."]}}